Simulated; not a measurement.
{"formula": "CsK(BF4)2", "space_group": "R-3m", "property": "effective masses", "method": {"name": "r²SCAN without spin–orbit coupling or phonons, as the bare bands' conductivity masses, averaged over each edge's carriers at 300 K", "program": "The DFT code and BoltzTraP2 26.3.1", "known_error": "We have no test on bands as narrow as its holes', whose masses depend strongly on the functional, and whose real carriers often hop as small polarons, while in our tests the electrons' masses of 12 semiconductors were 8% off HSE06's."}, "notes": ["A carrier's mass is the harmonic mean over directions.", "The distance to the next band is the least at one k-point, among the states within 0.1 eV of the edge.", "The remaining notes are on the crystal's structure and ground state.", "The gap of a halide in r²SCAN is typically 25 to 35% too narrow, by our tests."], "values": {"electron_mass_mₑ": 0.57, "electron_density_of_states_mass_mₑ": 0.57, "effective_density_of_conduction_states_at_300_K_per_cm3": 1.1e+19, "conduction_bottom_at": "Γ", "distance_to_the_next_conduction_band_eV": 1.73, "hole_mass_mₑ": 35, "hole_masses_by_direction_mₑ": {"in the ab plane": 48, "along c": 22}, "hole_density_of_states_mass_mₑ": 33, "effective_density_of_valence_states_at_300_K_per_cm3": 4.7e+21, "valence_top_at": "Γ", "distance_to_the_next_valence_band_eV": 0.0}, "structure": {"cell": {"a": 5.577, "c": 20.766}, "sites": [["Cs", "3a", 0, 0, 0], ["K", "3b", 0, 0, 0.5], ["B", "6c", 0, 0, 0.2335], ["F", "6c", 0, 0, 0.1661], ["F", "18h", 0.1367, 0.8633, 0.2565]], "relaxed_in": "r²SCAN", "starting_structure": "a calculated one, made by putting other elements into a structure from the Materials Project or the Crystallography Open Database and relaxing it with the learned potential PET-OMat"}, "ground_state": {"method": "r²SCAN", "program": "dft", "energy_above_hull_meV_per_atom": 1, "magnetic_order": "none"}, "notes_on_the_results": {"notes": ["Two bands meet at the valence top, to within 5 meV."]}, "run_times": {"this_property": ["r²SCAN single point with band energies, 4 runs (12 atoms, 4×4×4 k-mesh): from 7 s (bands at 1 k-point) to 21 s (bands at 64 k-points) on 4 vCPUs (Intel Xeon), summing to 62 s.", "r²SCAN single point with band energies, 2 runs (12 atoms, 4×4×4 k-mesh, bands at 320 k-points): 6 to 12 s each on 16 vCPUs.", "BoltzTraP2, band interpolation and Boltzmann transport (12 atoms, 7 bands, 165 irreducible k-points): 4 s on 4 vCPUs (Intel Xeon).", "Together these used 9.2 vCPU-minutes."]}}